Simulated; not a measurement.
{"formula": "Ni2Ta9S6", "space_group": "P-62m", "property": "dilute substitutional solute", "of": {"solute": "O", "on_the_site_of": "S"}, "method": {"name": "r²SCAN supercell, relaxed in a fixed cell and corrected for its strain", "program": "dft", "known_error": "In pure non-magnetic metals, plain r²SCAN missed 22 measured heats of solution by 0.13 eV on average and up to 0.5, 32 changes of volume by 0.6 Å³ and up to 3.8, with transition metals' the worst, and 18 bindings with a vacancy by 0.07 eV and up to 0.2, and all three heats at saturation were 0.3 to 0.7 eV too high; no compound was checked."}, "notes": ["One atom of O took the place of one of S in a supercell of 51 atoms that repeats every 10.1 Å, and the atoms were relaxed in the fixed cell. Each of two unlike sites was calculated.", "An element's sites are numbered in the order in which the structure lists them.", "The values leave out spin–orbit coupling."], "structure": {"cell": {"a": 10.145, "c": 3.387}, "sites": [["Ni", "2c", "1/3", "2/3", 0], ["Ta", "3f", 0.4538, 0, 0], ["Ta", "6k", 0.199, 0.737, 0.5], ["S", "3f", 0.7037, 0, 0], ["S", "3g", 0.2712, 0, 0.5]], "relaxed_in": "r²SCAN", "starting_structure": "a calculated one from the Materials Project"}, "values": {"replaces": "S", "site": ["S", "3g", 0.2712, 0, 0.5], "heat_of_solution_from_its_element_eV": -3.53, "chemical_potential_of_the_replaced_atom_for_that_heat_from_its_element_eV": -2.06, "heat_of_solution_at_saturation_eV": 0.77, "change_of_volume_Å3_per_solute_atom": -6.3}, "ground_state": {"method": "r²SCAN", "program": "dft", "energy_above_hull_meV_per_atom": 0, "magnetic_order": "none"}, "notes_on_the_results": {"notes": ["Its heat of solution on S2 is −3.53 eV, counted from O₂ molecules, so dissolving it gives off heat. That is for the growth of the host that favours the solute most, with a chemical potential, counted from the element at 0 K, of −2.06 eV for S, in equilibrium with solid Ta₃S₂ from the Materials Project and solid Ta₂Ni from the Materials Project. The heat would be −3.27 eV on S1. At saturation the heat on S2 is 0.77 eV, with chemical potentials, counted from the elements at 0 K, of −4.30 eV for O and −2.06 eV for S, in equilibrium with solid Ta₃S₂ from the Materials Project, solid Ta₂Ni from the Materials Project and solid Ta₄O₅ (structure by analogy). That heat depends on how stable solid Ta₄O₅ really is, for which only a predicted structure was used. The higher the heat at saturation, the less dissolves there. The other elements' sites weren't calculated, and may be cheaper.", "With the O on S2, relaxing moves the nearest atoms: 4 Ta by up to 0.19 Å inwards. The O ends 0.41 Å off the site, and as nearest neighbours has 4 Ta at 2.12 to 2.23 Å. By the cell's stress and the host's bulk modulus, each atom of O would shrink the crystal by 6.3 Å³, or 35% of a mean atom's volume. For the fixed cell's strain, 0.02 eV has been taken off its energy there. This state has no moments, and no run started with one on the solute.", "On S1 the O would change the volume by −8.3 Å³, and has 5 Ta at 2.14 to 2.35 Å.", "No site between the atoms was calculated. Each cell was relaxed again after the O had been pushed 0.3 Å off its place, so that no symmetry could hold it. That gained no more than 0.02 eV. A lower form may still have been missed. Zero-point motion and the entropy of vibrations are left out."]}, "run_times": {"this_property": ["Choice of a supercell: 3 s on 16 vCPUs (AMD EPYC).", "r²SCAN single point, 7 runs: from 21 s (17 atoms, 648 k-points) to 2.9 min (51 atoms, 6×6×6 k-mesh) on 16 vCPUs (AMD EPYC), summing to 8.6 min.", "r²SCAN relaxation in a fixed cell, 6 runs (51 atoms, 3×3×3 k-mesh): from 38 s (5 steps) to 1.8 min (6 steps) on 16 vCPUs (AMD EPYC), summing to 6.0 min.", "Together these used 3.9 vCPU-hours.", "Its runs, timed or not, include those on the perfect crystal, but not any shared ones behind its elements' energies and its competing phases."]}}